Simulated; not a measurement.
{"material": "amorphous Hf₆₇Ti₁₈Al₁₅ oxide", "family": "amorphous high-κ oxides", "design": {"base": "Hf", "second": "Al", "second_percent": 15, "third": "Ti", "third_percent": 18, "fourth": null, "fourth_percent": 0, "nitrogen": 0}, "nominal_atomic_percent": {"Al": 5.13, "Hf": 22.91, "O": 65.81, "Ti": 6.15}, "method": "One cell of this glass, which learned potentials quenched from the melt and DFT then relaxed. One cell's values scatter about the glass's. Springs kept the hot anions from pairing. So fast a quench leaves more disorder than a real glass has, and the composition may really crystallise or unmix. VASP then calculated the cells in r²SCAN+rVV10 at one k-point, without spin. A cell counts as relaxed if no force is over 0.15 eV/Å. A learned potential proposes how the ions follow a strain or a field, and directions in which it slides are pinned. That can leave one cell's modulus a fifth too high. The moduli are Voigt's averages, an upper bound. Neighbours are counted within 1.32 times the cation's usual distance to its three nearest anions, and their means are over the cations. The mean bond length averages each kind of bond's median. The formation energy is from the elements' crystals and molecules, whose runs had their own cutoff and k-meshes, with no correction. The electrons' responses are plain r²SCAN's. The spectrum is of independent electrons on a finer mesh, with the empty bands raised by HSE06's shift. Tauc's line is fitted where α is 30,000 to 200,000 per cm, and no gap is given where it ends well below the cells' lowest transitions. The index is at 633 nm, from ε∞ in a finite field, with that spectrum's dispersion.", "check_against_measurements": {"summary": "Against measurements on dense films and bulk glasses of oxides and oxynitrides, this method's mean error, and its root-mean-square error in a change, were: density 1% low and 5% (45 cases); Young's modulus 18% low and 21% (29 cases); index 1% high and 3% (34 cases); dielectric constant κ 3% low and 37% (76 cases); Tauc gap 13% low and 23% (31 cases, and 1 with no value). Over amorphous materials of all sorts, they were 1% high and 2% for 50 bond lengths, and 1% high and 13% for 53 coordination numbers. No formation energy or thermal conductivity was compared.", "properties": {"density": {"bar": "met", "least_change_taken_as_resolved": "12%"}, "Young's modulus": {"bar": "missed, with an error in a change of 21% (23% among films), against a bar of 11% and 64% for predicting no change", "least_change_taken_as_resolved": "26%"}, "refractive index": {"bar": "missed, with an error in a change of 4.1% among films, against a bar of 3.5% and 19% for predicting no change", "least_change_taken_as_resolved": "7%"}, "dielectric constant κ": {"bar": "missed, with an error in a change of 37% (45% among films), against a bar of 15% and 90% for predicting no change", "least_change_taken_as_resolved": "57%"}, "Tauc gap": {"bar": "missed, with an error in a change of 23%, against a bar of 9% and 39% for predicting no change", "least_change_taken_as_resolved": "26%"}, "mean bond length": {"bar": "missed, with an error in a change of 2.7% among films, against a bar of 2% and 22% for predicting no change", "least_change_taken_as_resolved": "4%"}, "mean coordination number": {"bar": "missed, with an error in a change of 13% (15% among films), against a bar of 10% and 69% for predicting no change", "least_change_taken_as_resolved": "17%"}}}, "atoms_in_the_cell": {"Al": 6, "Hf": 23, "O": 67, "Ti": 6}, "density_g_per_cm3": 7.709, "youngs_modulus_gpa": 130.307, "mean_coordination": 5.914, "mean_bond_length_angstrom": 2.034, "formation_energy_ev_per_atom": -3.572, "bulk_modulus_gpa": 128.299, "shear_modulus_gpa": 48.961, "failures": [], "structure_from_the_learned_potential": {"cubic_cell_side_angstrom": 10.7, "positions_angstrom": {"Al": [[7.322, 7.342, 1.377], [8.399, 4.656, 2.873], [10.553, 9.413, 8.173], [7.494, 1.197, 6.669], [9.42, 6.209, 10.017], [8.128, 0.653, 9.222]], "Hf": [[3.482, 9.474, 4.693], [5.256, 4.641, 2.014], [1.036, 0.306, 2.488], [9.107, 1.806, 3.732], [4.809, 6.426, 10.147], [6.687, 1.619, 1.138], [2.507, 10.152, 10.042], [5.386, 3.916, 6.955], [3.316, 0.874, 7.328], [9.896, 2.765, 0.363], [9.192, 9.656, 0.717], [10.542, 9.22, 5.192], [0.626, 5.594, 6.729], [2.316, 2.803, 4.531], [8.066, 7.118, 7.084], [0.118, 1.756, 7.519], [5.478, 1.569, 4.418], [2.535, 6.041, 4.046], [5.883, 9.483, 9.293], [7.249, 4.242, 9.658], [7.09, 9.439, 3.914], [3.555, 7.425, 6.99], [5.95, 6.403, 4.748]], "O": [[4.202, 3.119, 5.103], [5.87, 8.185, 0.305], [10.6, 6.194, 8.639], [3.171, 7.976, 3.258], [1.733, 0.694, 8.602], [8.037, 8.947, 2.175], [9.274, 10.349, 4.214], [8.027, 2.144, 10.227], [4.063, 0.575, 5.412], [7.219, 0.967, 3.038], [1.222, 8.716, 9.198], [9.458, 5.834, 6.109], [6.165, 7.556, 2.895], [3.02, 9.399, 6.695], [1.823, 1.96, 6.308], [9.543, 10.083, 9.456], [4.847, 0.912, 0.638], [8.952, 2.023, 5.688], [4.12, 10.475, 8.96], [4.542, 5.722, 6.357], [10.363, 7.666, 3.925], [6.657, 0.421, 8.217], [3.35, 8.957, 0.721], [8.529, 3.048, 2.075], [0.233, 9.113, 1.642], [0.236, 10.441, 6.794], [6.873, 8.391, 8.045], [7.409, 3.481, 7.795], [7.318, 10.519, 10.692], [2.866, 1.306, 3.079], [6.743, 4.902, 3.349], [8.769, 7.692, 0.165], [6.168, 3.431, 0.522], [4.34, 2.479, 7.791], [6.534, 5.798, 0.624], [2.22, 6.194, 7.928], [4.731, 8.003, 5.371], [8.033, 6.031, 8.824], [6.546, 2.577, 5.766], [8.825, 6.233, 2.233], [9.904, 0.842, 1.462], [2.757, 5.842, 10.334], [3.584, 3.673, 0.796], [5.422, 4.96, 8.906], [9.096, 3.953, 4.315], [7.06, 5.368, 6.143], [9.067, 4.562, 10.583], [10.363, 3.754, 7.033], [5.164, 2.537, 2.594], [7.455, 7.896, 5.201], [2.062, 0.823, 0.769], [2.538, 4.173, 2.965], [4.351, 7.856, 8.82], [5.08, 9.874, 3.321], [1.272, 6.206, 2.5], [10.681, 2.347, 9.381], [0.804, 3.694, 1.041], [1.83, 7.169, 5.638], [8.922, 1.109, 7.768], [4.196, 6.36, 1.442], [1.48, 9.909, 4.173], [4.429, 5.552, 3.77], [9.784, 8.277, 7.024], [0.314, 6.467, 0.312], [0.422, 1.865, 3.627], [6.78, 0.099, 5.413], [1.644, 4.6, 5.293]], "Ti": [[10.447, 7.245, 2.215], [2.045, 4.871, 1.232], [8.663, 4.025, 6.161], [4.46, 8.239, 1.991], [3.623, 1.945, 1.435], [1.404, 6.822, 9.543]]}}, "structure_relaxed_by_dft": {"cubic_cell_side_angstrom": 10.661, "positions_angstrom": {"Al": [[7.302, 7.289, 1.396], [8.293, 4.607, 2.856], [10.518, 9.405, 8.135], [7.461, 1.215, 6.695], [9.404, 6.167, 9.978], [8.101, 0.624, 9.22]], "Hf": [[3.461, 9.476, 4.663], [5.074, 4.577, 2.102], [1.024, 0.311, 2.483], [9.074, 1.811, 3.758], [4.818, 6.387, 10.125], [6.668, 1.62, 1.157], [2.452, 10.096, 9.971], [5.382, 3.92, 6.938], [3.285, 0.87, 7.287], [9.873, 2.742, 0.367], [9.163, 9.622, 0.747], [10.51, 9.15, 5.173], [0.621, 5.579, 6.658], [2.328, 2.821, 4.491], [8.035, 7.109, 7.096], [0.092, 1.758, 7.447], [5.481, 1.586, 4.418], [2.494, 6.107, 3.981], [5.828, 9.484, 9.306], [7.219, 4.207, 9.669], [7.071, 9.424, 3.919], [3.556, 7.421, 6.961], [5.949, 6.404, 4.743]], "O": [[4.222, 3.166, 5.063], [5.867, 8.158, 0.342], [10.569, 6.134, 8.585], [3.117, 8.009, 3.208], [1.687, 0.691, 8.559], [8.038, 8.882, 2.207], [9.227, 10.299, 4.221], [7.997, 2.131, 10.203], [4.002, 0.639, 5.354], [7.194, 0.95, 3.062], [1.216, 8.653, 9.111], [9.41, 5.828, 6.079], [6.144, 7.539, 2.899], [3.025, 9.4, 6.665], [1.823, 2.005, 6.269], [9.541, 10.033, 9.463], [4.852, 0.873, 0.599], [8.991, 2.02, 5.736], [4.07, 10.446, 8.913], [4.558, 5.737, 6.359], [10.359, 7.605, 3.882], [6.603, 0.449, 8.243], [3.381, 8.928, 0.664], [8.47, 3.003, 2.073], [0.264, 9.066, 1.631], [0.27, 10.399, 6.735], [6.87, 8.387, 8.088], [7.426, 3.436, 7.783], [7.303, 10.472, 0.031], [2.823, 1.311, 3.035], [6.644, 4.856, 3.348], [8.786, 7.636, 0.208], [6.14, 3.431, 0.576], [4.359, 2.449, 7.737], [6.494, 5.78, 0.616], [2.222, 6.147, 7.852], [4.714, 8.01, 5.337], [8.012, 5.997, 8.81], [6.58, 2.61, 5.737], [8.749, 6.186, 2.252], [9.862, 0.836, 1.49], [2.764, 5.771, 10.242], [3.567, 3.59, 0.694], [5.42, 4.926, 8.869], [8.998, 3.921, 4.304], [7.04, 5.356, 6.153], [9.043, 4.539, 10.583], [10.356, 3.762, 6.988], [5.12, 2.472, 2.577], [7.434, 7.89, 5.22], [2.028, 0.792, 0.744], [2.759, 4.206, 2.869], [4.339, 7.828, 8.796], [5.063, 9.861, 3.288], [1.225, 6.102, 2.456], [10.616, 2.366, 9.319], [0.827, 3.612, 1.11], [1.812, 7.199, 5.608], [8.899, 0.992, 7.747], [4.133, 6.336, 1.436], [1.46, 9.892, 4.167], [4.39, 5.648, 3.799], [9.755, 8.244, 7.016], [0.343, 6.409, 0.284], [0.42, 1.886, 3.633], [6.732, 0.119, 5.437], [1.596, 4.615, 5.147]], "Ti": [[10.38, 7.193, 2.167], [2.052, 4.839, 1.166], [8.618, 4.018, 6.163], [4.458, 8.242, 1.974], [3.592, 1.885, 1.366], [1.418, 6.767, 9.458]]}}, "run_times": ["melt and quench on the learned potential PET-MAD-S 1.6 (with VASP's single points, to correct its pressure), 6 runs (97 to 102 atoms): 6,847 to 7,904 s each on 4 vCPUs (AMD EPYC, Intel Xeon).", "r²SCAN+rVV10 relaxation in VASP, 6 runs (97 to 102 atoms): 533 to 1,777 s each on 16 vCPUs (AMD EPYC).", "r²SCAN response to a field in VASP, 4 runs (97 to 102 atoms): 1,658 to 2,327 s each on 16 vCPUs (AMD EPYC).", "r²SCAN+rVV10 force constants in VASP, 4 runs (97 to 102 atoms): 585 to 1,063 s each on 16 vCPUs (AMD EPYC, Intel Xeon).", "r²SCAN+rVV10 elastic constants in VASP, 6 runs (97 to 102 atoms): 1,290 to 3,760 s each on 16 vCPUs (AMD EPYC).", "HSE06 levels in VASP, 4 runs (97 to 102 atoms): 203 to 595 s each on 16 vCPUs (AMD EPYC).", "r²SCAN optical spectrum in VASP, 4 runs (97 to 102 atoms): 652 to 1,303 s each on 16 vCPUs (AMD EPYC)."]}